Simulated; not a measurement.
{"formula": "YNpO4(OH)2", "space_group": "P-1", "property": "band gap", "method": {"name": "HSE06, without phonons or spin–orbit coupling, but for the values that name the coupling", "program": "dft", "known_error": "In our three tests on gaps that end in an empty f level, HSE06 without spin–orbit coupling lay 0 to 1.1 eV above the measured optical gap."}, "notes": ["HSE06's band edges were sought on its k-mesh, at points where the ground state's bands lie at or near their edges, and where its own levels pointed to a narrower gap. So a place that symmetry doesn't fix is usually taken from those bands, and is only rough.", "The change that spin–orbit coupling makes to the gap is from HSE06 made self-consistent with it.", "Coordinates of k are in the reciprocal axes of the conventional cell."], "values": {"band_gap_eV": 3.14, "gap_type": "indirect, but nearly direct", "valence_top_at": "near k = (0.3, 0.27, 0.31)", "conduction_bottom_at": "zone-boundary point k = (0.5, 0.5, 0.5)", "least_direct_gap_eV": 3.16, "least_direct_gap_at": "zone-boundary point k = (0.5, 0.5, 0.5)", "band_gap_with_spin_orbit_eV": 2.89, "gap_type_with_spin_orbit": "indirect", "least_direct_gap_with_spin_orbit_eV": 2.92}, "structure": {"cell": {"a": 5.108, "b": 5.291, "c": 5.906, "alpha": 63.22, "beta": 67.24, "gamma": 63.58}, "sites": [["Y", "1a", 0, 0, 0], ["Np", "1h", 0.5, 0.5, 0.5], ["O", "2i", 0.0764, 0.7502, 0.7461], ["O", "2i", 0.2762, 0.5763, 0.2701], ["O", "2i", 0.4037, 0.1428, 0.721], ["H", "2i", 0.1009, 0.2575, 0.2708]], "relaxed_in": "r²SCAN", "starting_structure": "a calculated one from the Alexandria database"}, "ground_state": {"method": "r²SCAN", "program": "dft", "energy_above_hull_meV_per_atom": 41, "band_gap_eV": 1.35, "band_gap_with_spin_orbit_eV": 1.21, "magnetic_order": "none"}, "run_times": {"this_property": ["HSE06 single point with band energies, 2 runs (10 atoms): 29 s (36 k-points, bands at 2 k-points) and 3.4 min (150 k-points, bands at 9 k-points) on 16 vCPUs (Intel Xeon).", "HSE06+SOC single point with band energies (10 atoms, 36 k-points, bands at 2 k-points): 68 s on 16 vCPUs (AMD EPYC).", "Together these used 81 vCPU-minutes."]}}